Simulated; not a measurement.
{"fragment": "HCOO", "formula": "CHO2", "covered_by": "dmbd*, 2 in the cell, or 1.2 a nm²", "abbreviations": {"dmbd": "2,3-dimethylbutadiene, C6H10"}, "face": "Ru(10-15)", "about": "Part of a network of reactions for the thermal atomic layer deposition of Ru on itself. The slab was cut from the crystal at rev-vdW-DF2's lattice (a = 2.711, c = 4.276 Å), and is 7.2 Å thick, with its lowest 50% of atoms held. It has narrow (0001) terraces, between steps of both close-packed sorts. In rev-vdW-DF2's tests of this slab with Cl, CO and an adatom, a finer k-mesh than the energies' moved an energy of adsorption by up to 0.01 eV (0.6%), a wider cell (where the site was the same) by 0.01 eV (0.6%), and more held layers by 0.13 eV (7.0%), where the percentages are of those energies' mean size.", "method": "Plane-wave PAW DFT in our DFT code. rev-vdW-DF2 made the structures and vibrations, from starts that learned potentials proposed, and r²SCAN+rVV10, optB88-vdW and RPBE are single points on those structures. optB88-vdW is close kin to rev-vdW-DF2, so their agreement shows little. RPBE has no dispersion, so it binds large fragments too weakly, to the slab and to each other. A star marks what is adsorbed. Energies are electronic, with no zero-point energy unless they say so. PET-MAD ran with D3 dispersion. The slab is Ru100, with its lowest 50 atoms held, in a cell of 1.69 nm² by 25 Å, with a dipole correction. Its k-mesh is 2×2 shifted for structures and 2×2 shifted for energies, which are extrapolated from a Gaussian smearing of 0.2 eV. Each energy had a search for lower electronic states. rev-vdW-DF2's also tested for a magnet, and the other methods have spin only where it found one. In a bond or a structure the slab's atoms are marked (s) and the layer's (l), and z is from the slab's highest atom under the layer alone. Atoms count as bonded within 1.22 times the sum of their covalent radii plus 0.1 Å, and hollows of different stacking aren't told apart. Wavenumbers are with the slab held still, so by the reduced mass the stretch of a bond to one of its atoms is too low, by up to about half where that atom is much the lighter. The layer is held still too, so the stretch of a heavy atom's bond to one of its light atoms can be several times too low. The layer's copies are spectators, and whatever the equation names is added to them. Every structure has that same count, which stay whole on the slab but are arranged anew, and its energy is taken against the layer alone, as its own search arranged it, which needn't be the lowest way. What is added can squeeze the spectators into the rest of a small cell, which can cost more than on a wide face at this coverage. Only a metal atom that is added, bare or in a complex, may bond to spectators, and not if one of its ligands is their like. Any other bond to one counts as another species, and so as another step. Whether such a layer would form, or last at a process's temperature, isn't tested here.", "the_layer_alone_in_rev-vdW-DF2": {"copies_by_their_bonds": {"C to 1 Ru (×3); C to 2 Ru": 1, "C to 1 Ru (×2); C to 2 Ru (×2)": 1}}, "known_errors": ["Against 9 binding energies of H, O and small molecules on Ru, Rh and Ir, derived from measurements, the mean absolute error was 0.33 eV (29% of the mean size) in rev-vdW-DF2, 0.49 (43%) in r²SCAN+rVV10, 0.33 (29%) in optB88-vdW and 0.29 (25%) in RPBE. In rev-vdW-DF2, all of them were too strong. RPBE's error is mostly that of NH₃ and two alkanes, which it binds too weakly or not at all. In rev-vdW-DF2, 7 differences between them of over 0.2 eV (0.61 on average) were 25% off, and 100% had the right sign. So rev-vdW-DF2 missed our pass mark (0.2 eV and 25%, with differences under 50% off and 85% right in sign). Trends between faces are barely tested. No measured case had a halogen, a precursor or a large ligand, or was on Mo or a compound.", "That check is of clean faces. Among spectators only two values were checked, water's binding among O on Ru and CO's barrier to burning among O on Rh (with 0.44 of a layer, against the measured 0.5), and the mean absolute error was 0.18 eV (20% of the mean size) in rev-vdW-DF2, 0.33 (37%) in r²SCAN+rVV10, 0.18 (21%) in optB88-vdW and 0.27 (30%) in RPBE. These are too few for a pass.", "A lower arrangement may exist. A fragment that is no step's reactant has seldom had such a start.", "Of 161 random states and tops on covered faces, a search twice as long from another seed found one lower by over 0.1 eV for 29 (18%), by 1.12 eV at most, and only a higher one for 25. It found one for 1 of the 2 that had none.", "In 14 random cases with no spin in the narrower cells, VASP's r²SCAN+rVV10 gave the saddles' heights over their two ends within 0.008 eV of this program's on average (1.0% of their mean size), and 0.04 eV at worst."], "search": "The learned potential PET-MAD relaxed 66 starts, and then 32 changes to the lowest. Another learned potential relaxed the lowest again. DFT relaxed 4 of the proposed structures.", "reaction": "2 H2O(g) + CH4(g) → HCOO* + 3.5 H2(g)", "its_energy_eV": {"covered": {"rev-vdW-DF2": 0.02, "r²SCAN+rVV10": 0.08, "optB88-vdW": -0.13, "RPBE": 0.84, "range": "0.97 eV, 363% of their mean size (0.21 eV without RPBE)", "signs": "differ"}, "clean": {"rev-vdW-DF2": 0.05, "r²SCAN+rVV10": 0.09, "optB88-vdW": -0.08, "RPBE": 0.8}}, "rise_from_the_clean_face_eV": {"rev-vdW-DF2": -0.03, "r²SCAN+rVV10": -0.01, "optB88-vdW": -0.05, "RPBE": 0.04, "range": "0.09 eV, of values near zero (0.04 eV without RPBE)", "signs": "differ, but only by RPBE's"}, "in_rev-vdW-DF2": {"bonded": "O to 1 Ru (×2)", "bonded_on_the_clean_face": "O to 1 Ru (×2)", "bonds_to_the_slab_Å": {"O1–Ru(s)": [2.08], "O4–Ru(s)": [2.08]}, "own_bonds_Å": {"O1–C2": 1.27, "C2–H3": 1.11, "C2–O4": 1.27}, "bader_charge_e": -0.62, "bader_charges_e": {"O1": -1.13, "C2": 1.57, "H3": 0.07, "O4": -1.13}, "work_function_eV": {"the_layer_alone": 4.11, "with_it": 4.05}, "wavenumbers_cm-1": "49 117 138 295 322 345 735 953 1294 1327 1484 2949", "to_the_nearest_spectators_Å": ["O4–H(l) 2.43", "O4–C(l) 4.56"], "structure_Å": "O1 0.00 0.00 1.84; C2 0.42 -1.06 2.40; H3 0.19 -1.18 3.48; O4 1.09 -1.99 1.86; Ru(s) 0.34 0.38 -0.17; Ru(s) 1.61 -2.01 -0.16; H(l) 2.03 -4.17 2.36; C(l) 5.28 -0.26 2.36"}, "notes": ["Some of the clean face's values are from a cell of another width."], "run_times": ["a search for a fragment's layers with the learned potential PET-MAD (180 atoms): 2,942 s on 16 vCPUs (AMD EPYC).", "anneals by molecular dynamics, and relaxations with a learned potential, and not DFT (132 atoms): 115 s on one shared H100.", "relaxations with a learned potential, and not DFT, 2 runs (132 to 136 atoms): 1 to 2 s each on one shared H100.", "rev-vdW-DF2 relaxation of a slab in our DFT code, 8 runs (132 to 136 atoms): 190 to 802 s each on 16 vCPUs (AMD EPYC, Intel Xeon).", "rev-vdW-DF2 single point on a slab in our DFT code, with a search for lower electronic states, 3 runs (132 to 136 atoms): 56 to 672 s each on 16 vCPUs (AMD EPYC).", "a search for a fragment's poses with the learned potential PET-MAD (104 atoms): 633 s on 16 vCPUs (Intel Xeon).", "a search for a fragment's poses among spectators with the learned potential PET-MAD (136 atoms): 442 s on 16 vCPUs (AMD EPYC).", "r²SCAN+rVV10 single point on a slab in our DFT code, with a search for lower electronic states, 2 runs (132 to 136 atoms): 345 to 473 s each on 16 vCPUs (AMD EPYC, Intel Xeon).", "optB88-vdW single point on a slab in our DFT code, with a search for lower electronic states, 2 runs (132 to 136 atoms): 97 to 255 s each on 16 vCPUs (AMD EPYC, Intel Xeon).", "RPBE single point on a slab in our DFT code, with a search for lower electronic states, 2 runs (132 to 136 atoms): 42 to 66 s each on 16 vCPUs (AMD EPYC).", "rev-vdW-DF2 force constants of an adsorbate by finite differences in our DFT code (136 atoms): 1,225 s on 16 vCPUs (Intel Xeon)."]}